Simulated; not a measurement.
{"formula": "Sr2MgNpO6", "space_group": "P2_1/c", "property": "relaxed structure and formation energy", "method": {"name": "r²SCAN", "program": "dft", "known_error": "On compounds of Pa to Cm in our tests, with or without rVV10, it missed over 50 measured formation enthalpies by 0.07 to 0.08 eV per atom and 147 volumes by 2.2% on average."}, "notes": ["A learned potential took the relaxation's first steps, and DFT finished it. No distortion of lower symmetry was looked for, except any that an order of spins or orbitals brings, so the crystal may be unstable against one.", "The values with spin–orbit coupling rest on a further run, with no atom moved and the spins started along c. All the others leave it out. With Pa to Cm we haven't tested the coupling's effect on the formation energy against measurement, and it can differ much between functionals and between programs.", "The hull is built from a list of measured and predicted phases of these elements, in the same method. Most of those were relaxed by a learned potential and then loosely by DFT, which in a few left the potential's cell as it was.", "In our tests the cohesive energies of Th to Cm missed by up to 1 eV per atom.", "A label such as O1 counts that element's sites, in the structure's order.", "Our list of phases has no other structure of this formula, so none was compared.", "A partly filled 5f shell has several states in r²SCAN, and a calculation can end in one that is up to 0.1 eV per atom above the lowest, with another gap and another ranking of the magnetic orders.", "The moments on neptunium are the spins alone, without the orbital moment, which opposes the spin and is usually as large or larger. The real moments on neptunium, and their order, may be quite different, or they may vanish.", "Neptunium has no stable isotope, so this crystal is radioactive.", "With spin–orbit coupling a gap in r²SCAN is usually too narrow, so it needn't be nearer the real one than the gap without.", "r²SCAN can choose the wrong magnetic order, or give one to a crystal that really has none."], "caution": "Some of these results are doubtful; see the notes after them.", "values": {"formation_energy_eV_per_atom": -3.224, "energy_above_hull_meV_per_atom": 0, "cohesive_energy_eV_per_atom": 5.9, "band_gap_eV": 2.34, "gap_is_direct": true, "least_direct_gap_eV": 2.34, "density_g_per_cm3": 6.5, "volume_Å3_per_atom": 13.6, "magnetic_order": "antiferromagnetic", "kind_of_order_is_decided_in_this_method": false, "net_moment_μB_per_formula_unit": 0.0, "formation_energy_with_spin_orbit_eV_per_atom": -3.256, "band_gap_with_spin_orbit_eV": 1.94, "dimensions_of_bonding": 3, "is_polar": false, "nearest_neighbours_Å": {"Np–O": 2.06, "Mg–O": 2.1, "Sr–O": 2.53}, "neighbours": {"Sr": "10 O at 2.53 to 3.27 Å [2 more O at 3.40 to 3.41 Å]", "Mg": "6 O (4 at 2.10 and 2 at 2.11 Å) [MgO₆ octahedron]", "Np": "6 O at 2.06 Å [NpO₆ octahedron]", "O1": "1 Np at 2.06 Å, 1 Mg at 2.10 Å and 3 Sr (1 at 2.55, 1 at 2.79 and 1 at 2.86 Å)", "O2": "1 Np at 2.06 Å, 1 Mg at 2.11 Å and 3 Sr (1 at 2.55, 1 at 2.77 and 1 at 2.89 Å)", "O3": "1 Np at 2.06 Å, 1 Mg at 2.10 Å and 4 Sr (2 at 2.53 to 2.66 and 2 at 3.19 to 3.27 Å)"}, "shortest_distances_of_other_pairs_Å": {"Sr–Mg": 3.39, "Sr–Np": 3.4}, "lowest_mixture_of_other_formulas": [{"formula": "Sr2NpO5", "space_group": "P2_1/c", "share_of_atoms": 0.8, "formation_energy_eV_per_atom": -3.284, "structure_is_by_analogy": true}, {"formula": "MgO", "space_group": "Fm-3m", "share_of_atoms": 0.2, "formation_energy_eV_per_atom": -2.973, "structure_is_from": "the Materials Project"}], "energy_above_that_mixture_meV_per_atom": -3}, "structure": {"cell": {"a": 5.77, "b": 5.787, "c": 9.975, "beta": 125.24}, "sites": [["Sr", "4e", 0.2427, 0.0303, 0.7489], ["Mg", "2a", 0, 0, 0], ["Np", "2d", 0.5, 0, 0.5], ["O", "4e", 0.1827, 0.2133, 0.4642], ["O", "4e", 0.249, 0.7185, 0.462], ["O", "4e", 0.3229, 0.0157, 0.2524]], "relaxed_in": "r²SCAN", "before_relaxation": {"source": "a calculated one from the Alexandria database", "space_group": "P2_1/c", "cell": {"a": 5.816, "b": 5.853, "c": 10.066, "beta": 125.21}, "sites": [["Sr", "4e", 0.2423, 0.0321, 0.7489], ["Mg", "2a", 0, 0, 0], ["Np", "2d", 0.5, 0, 0.5], ["O", "4e", 0.1816, 0.2115, 0.4635], ["O", "4e", 0.2496, 0.7185, 0.4607], ["O", "4e", 0.3255, 0.0181, 0.2532]]}}, "notes_on_the_results": {"notes": ["The lowest orders that were compared lie within 1 meV per magnetic atom of each other, so in this method the crystal would order only below about 10 K, if at all, unless other pairs of spins couple more strongly.", "Through its 10 O, Sr shares faces with 2 Sr, 2 Mg and 2 Np, edges with 4 Sr, 2 Mg and 2 Np, and corners with 8 Sr. Through its 6 O, Mg shares faces with 4 Sr, edges with 4 Sr, and corners with 6 Np. Through its 6 O, Np shares faces with 4 Sr, edges with 4 Sr, and corners with 6 Mg.", "The formation energy is relative to fcc Sr (ferromagnetic in r²SCAN, unlike the real metal; the moments lower that metal by about 8 meV per Sr atom), hcp Mg, α-Np and O₂ molecules.", "The magnetic order is undecided, since the lowest states are too close to rank with confidence.", "The band gap is direct, at the zone-boundary point k = (0.5, 0, 0). The valence bands are as high at the zone-boundary point k = (0, 0.5, 0), to within 0.01 eV. r²SCAN puts the filled 5f levels of neptunium too high and the empty ones too low, so the real gap may be much wider than r²SCAN's, as it was by 1.5 to 2 eV in our tests of three dioxides. Here k is in the reciprocal axes of the conventional cell."]}, "run_times": {"relaxation_and_ground_state": ["The learned potential PET-OMat, first guess at the structure, which DFT may not use (20 atoms): 10 s on 4 vCPUs (AMD EPYC).", "r²SCAN single point, 5 runs (20 atoms): from 14 s (36 k-points, light settings) to 57 s (36 k-points, spin-polarised) on 4 vCPUs (Intel Xeon), summing to 3.1 min.", "r²SCAN single point, 17 runs (spin-polarised): from 8 s (20 atoms, 36 k-points, light settings) to 85 s (40 atoms, 18 k-points, light settings) on 16 vCPUs, summing to 12 min.", "r²SCAN relaxation (20 atoms, 36 k-points, spin-polarised, 6 steps): 31 s on 16 vCPUs (AMD EPYC).", "r²SCAN single point with band energies, 4 runs (20 atoms, spin-polarised): from 12 s (24 k-points, bands at 13 k-points) to 2.1 min (150 k-points, bands at 147 k-points) on 16 vCPUs, summing to 5.9 min.", "r²SCAN+SOC single point with band energies, 2 runs (20 atoms, 24 k-points): 45 s (bands at 13 k-points) and 3.7 min (with a search for the band edges over many further k-points) on 16 vCPUs (AMD EPYC).", "Together these used 6.3 vCPU-hours."]}}